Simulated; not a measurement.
{"series": "Rh(C2H4)2(acac)* → Rh(CH3C(O)CHC(CH2)O)(C2H4)2* + H* (acac is acetylacetonate, C5H7O2) on Rh(111)", "what_changes": "the layer that covers the face", "about": "These values are gathered from the members' own records, and the series may have further members that aren't given here. A pair of members is compared in the methods that have both. The methods disagree on it if two put it in opposite orders, each by more than any stated margin, and it's otherwise too close to tell if one is within that margin. Signs are counted likewise. A percentage is null where the mean size is within the margin. Agreement between methods doesn't show that they're right.", "quantities": [{"quantity": "the top above the free molecule, in eV", "methods_and_checks": ["Plane-wave PAW DFT. rev-vdW-DF2 made the structures and vibrations, from starts that learned potentials proposed, and r²SCAN+rVV10, optB88-vdW and RPBE are single points on those structures. optB88-vdW is close kin to rev-vdW-DF2, so their agreement shows little. RPBE has no dispersion, so it binds large fragments too weakly, to the slab and to each other. A star marks what is adsorbed. Energies are electronic, with no zero-point energy unless they say so. PET-MAD ran with D3 dispersion. A covered cell keeps its whole layer, and no barrier to getting through that is counted. Against 15 barriers of small molecules on Ru, Rh, Ir and NiAl, derived from measurements (three are those of functionals that match molecular beams, one of them RPBE), the mean absolute error was 0.41 eV (46% of the mean size) in rev-vdW-DF2, 0.50 (55%) in r²SCAN+rVV10, 0.35 (39%) in optB88-vdW and 0.16 (18%) in RPBE. On average rev-vdW-DF2 put the 7 from the gas 0.56 eV (77%) too low, the 5 splittings on the surface 0.29 eV (31%) too low and the 3 recombinations 0.28 eV (22%) too high. In rev-vdW-DF2, 29 differences between them of over 0.2 eV (0.87 on average) were 58% off, and 86% had the right sign. So rev-vdW-DF2 missed our pass mark (0.2 eV and 25%, with differences under 50% off and 85% right in sign). RPBE met it. Trends between faces are barely tested. No measured case had a halogen, a precursor or a large ligand, or was on Mo or a silicide. That check is of clean faces. Among spectators only two values were checked, water's binding among O on Ru and CO's barrier to burning among O on Rh (with 0.44 of a layer, against the measured 0.5), and the mean absolute error was 0.18 eV (20% of the mean size) in rev-vdW-DF2, 0.33 (37%) in r²SCAN+rVV10, 0.18 (21%) in optB88-vdW and 0.27 (30%) in RPBE. These are too few for a pass."], "members": [{"member": "none", "rev-vdW-DF2": -2.02, "r²SCAN+rVV10": -2.73, "optB88-vdW": -1.94, "RPBE": 1.02}, {"member": "acac*, 2 in the cell, or 1.3 a nm² (acac is acetylacetonate, C5H7O2)", "note": "Its own record lists doubts.", "rev-vdW-DF2": -1.75, "r²SCAN+rVV10": -2.46, "optB88-vdW": -1.79, "RPBE": 1.69}, {"member": "C2H5*, 8 in the cell, or 5.1 a nm²", "note": "Its own record lists doubts.", "rev-vdW-DF2": 0.76, "r²SCAN+rVV10": 0.51, "optB88-vdW": 0.59, "RPBE": 2.84}, {"member": "NH*, 9 in the cell, or 5.7 a nm²", "note": "Its own record lists doubts.", "rev-vdW-DF2": 0.01, "r²SCAN+rVV10": -0.71, "optB88-vdW": 0.05, "RPBE": 3.35}, {"member": "CH3*, 10 in the cell, or 6.4 a nm²", "note": "Its own record lists doubts.", "rev-vdW-DF2": 0.11, "r²SCAN+rVV10": -0.32, "optB88-vdW": -0.16, "RPBE": 3.2}, {"member": "CO*, 12 in the cell, or 7.6 a nm²", "note": "Its own record lists doubts.", "rev-vdW-DF2": -1.21, "r²SCAN+rVV10": -1.98, "optB88-vdW": -1.15, "RPBE": 3.25}, {"member": "H*, 16 in the cell, or 10.2 a nm²", "note": "Its own record lists doubts.", "rev-vdW-DF2": -1.61, "r²SCAN+rVV10": -2.31, "optB88-vdW": -1.56, "RPBE": 1.46}, {"member": "O*, 16 in the cell, or 10.2 a nm²", "note": "Its own record lists doubts.", "rev-vdW-DF2": -0.27, "r²SCAN+rVV10": -0.68, "optB88-vdW": -0.49, "RPBE": 2.04}, {"member": "Si*, 16 in the cell, or 10.2 a nm²", "note": "Its own record lists doubts.", "rev-vdW-DF2": -2.58, "r²SCAN+rVV10": -3.17, "optB88-vdW": -2.65, "RPBE": -0.31}, {"member": "Al*, 18 in the cell, or 11.4 a nm²", "note": "Its own record lists doubts. ", "rev-vdW-DF2": -2.86, "r²SCAN+rVV10": -3.21, "optB88-vdW": -3.02, "RPBE": -0.49}, {"member": "Si*, 25 in the cell, or 15.9 a nm²", "note": "Its own record lists doubts.", "rev-vdW-DF2": 0.78, "r²SCAN+rVV10": 0.8, "optB88-vdW": 0.58, "RPBE": 2.54}, {"member": "Zn*, 25 in the cell, or 15.9 a nm²", "note": "Its own record lists doubts.", "rev-vdW-DF2": 0.71, "r²SCAN+rVV10": 0.31, "optB88-vdW": 0.5, "RPBE": 2.92}, {"member": "B*, 37 in the cell, or 23.5 a nm²", "note": "Its own record lists doubts. ", "rev-vdW-DF2": -0.8, "r²SCAN+rVV10": -0.83, "optB88-vdW": -0.74, "RPBE": 1.29}], "agreement": {"margin": 0.05, "all methods but RPBE": {"on_each_member's_sign": {"agree": 11, "disagree": 1, "too_close_to_tell": 1}, "on_each_pair's_order": {"agree": 73, "disagree": 1, "too_close_to_tell": 4}}, "all methods": {"on_each_member's_sign": {"agree": 5, "disagree": 8}, "on_each_pair's_order": {"agree": 57, "disagree": 18, "too_close_to_tell": 3}}, "r²SCAN+rVV10 against rev-vdW-DF2": {"on_each_member's_sign": {"agree": 11, "disagree": 1, "too_close_to_tell": 1}, "on_each_pair's_order": {"agree": 74, "disagree": 0, "too_close_to_tell": 4}, "mean_difference": -0.465, "mean_absolute_difference_as_percent_of_the_mean_size": 39.4, "mean_absolute_difference_in_changes_between_members_as_percent_of_their_mean_size": 20.1}, "optB88-vdW against rev-vdW-DF2": {"on_each_member's_sign": {"agree": 11, "disagree": 1, "too_close_to_tell": 1}, "on_each_pair's_order": {"agree": 75, "disagree": 1, "too_close_to_tell": 2}, "mean_difference": -0.0808, "mean_absolute_difference_as_percent_of_the_mean_size": 10.5, "mean_absolute_difference_in_changes_between_members_as_percent_of_their_mean_size": 9.9}, "RPBE against rev-vdW-DF2": {"on_each_member's_sign": {"agree": 6, "disagree": 6, "too_close_to_tell": 1}, "on_each_pair's_order": {"agree": 59, "disagree": 16, "too_close_to_tell": 3}, "mean_difference": 2.73, "mean_absolute_difference_as_percent_of_the_mean_size": 229.7, "mean_absolute_difference_in_changes_between_members_as_percent_of_their_mean_size": 55.7}}}]}